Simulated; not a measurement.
{"material": "PbSnO₃/PbZrO₃ on NdScO₃(001)", "family": "junctions of perovskite oxides", "design": {"substrate": "NdScO3", "face": "001", "first": "PbSnO3", "second": "PbZrO3"}, "junction": "PbSnO₃/PbZrO₃ on NdScO₃(001)", "structure": "perovskite", "substrate": "NdScO₃", "face": "(001)", "method": {"program": "dft", "version": "0.2.0 for most permittivities and relaxations of superlattices", "settings": "PAW at 520 eV. Each layer is relaxed in r²SCAN as a strained bulk crystal. Its band edges are those of a dielectric-dependent hybrid, which is PBE0 with its share of exact exchange set once to the inverse of the layer's electronic permittivity in r²SCAN. r²SCAN adds the shifts from a finer k-mesh and from spin–orbit coupling. The potentials at the atoms of an r²SCAN superlattice line up the two layers, whose middles are held while the interfaces relax, and the barriers are the mean of its two interfaces'."}, "check_against_measurements": {"summary": "The barrier for holes was compared with five measured junctions (Schafranek et al., 2011; Treske et al., 2015; Baniecki et al., 2017; Kim et al., 2019; Hoffmann et al., 2026), which are too few for a verdict. Two of the five are photoemission values that their authors think 0.3 and 0.4 eV too small, and two more junctions were left out since laboratories disagree. Its mean error was 0.58 eV in a value, more than the measured values' mean size of 0.34 eV, and 0.43 eV in a change between two junctions, which beats predicting no change (0.73 eV) only through one of the five. Two barriers calculated as 1.1 eV were measured as 0.16 and 0.30 eV, and one calculated as −0.54 eV as 0.15 eV. HSE06, which hadn't been chosen beforehand, did better on the same five, with 0.37 eV in a value and 0.16 eV in a change. The barrier for electrons did worse than predicting no change, with a mean error of 1.2 eV on six junctions, whose values were derived from valence offsets and gaps, or from tunnelling fits that their authors call underestimates (Kim et al., 2017 and 2019; Cho et al., 2021). Alloys and the gaps are unchecked.", "properties": {"barrier for holes": {"bar": "missed, with too few cases, an error in a change of 0.43 eV, against a bar of 0.35 and 0.73 for predicting no change, and an error in a value of 0.58 eV, against a bar of 0.17", "least_change_taken_as_resolved": "0.75 eV"}}, "failed": {"barrier for electrons": "an error in a change of 0.83 eV, against a bar of 0.13 and 0.27 for predicting no change"}}, "warnings": "An alloy is one small ordered cell, the interfaces are undoped, and the atoms don't vibrate. Whether a layer could be grown, or would relax its strain, separate or take another structure, is untested. Each bulk layer keeps a centre of inversion, so a ferroelectric is calculated unpolarised. The superlattice's free planes can polarise. In five junctions with a titanate, barring their moves in the plane changed the r²SCAN line-up by up to 0.05 eV. Relaxed in the DFT code's r²SCAN, eleven alloys' lattice constants lay from 0.1% below to 0.8% above the interpolated ones, so an alloy's strains can be out by that much. Two B cations in equal amounts are in rock-salt order, whose gap may be far from a random alloy's. The layers share an AO plane at one interface and a BO₂ plane at the other, and the barriers are the mean of the two. Those planes leave no charge even where the cations' valences differ, so any electron gas is left out.", "definitions": "The barrier for electrons is the second layer's conduction edge less the first's, and that for holes is the first's valence edge less the second's. Of the four methods, the last is the result, and the only one that the check against measurements speaks of. The substrate only sets the lattice in the plane. Strain is positive under tension, against a lattice that in an alloy is interpolated linearly between calculated ones.", "barriers_from_the_first_layer_into_the_second_eV": {"r²SCAN": {"electrons": 0.897, "holes": -0.167}, "HSE06": {"electrons": 0.876, "holes": -0.278}, "dielectric-dependent hybrid": {"electrons": 0.873, "holes": -0.29}, "that hybrid with spin–orbit coupling": {"electrons": 0.55, "holes": -0.297}}, "calculated_alignment": "staggered (type II)", "layers": [{"material": "PbSnO₃", "is_an_ordered_model_of_an_alloy": false, "strains_along_the_cell_vectors_in_the_plane_percent": [-1.32, -1.32], "principal_strains_in_the_plane_percent": [-1.32, -1.32], "strain_along_the_growth_percent": 1.44, "mean_bonds_A": {"Sn–O": 2.061}, "mean_B_O_B_angles_degrees": {"in the plane": 158.2, "across the plane": 162.3}, "electronic_permittivity_r2scan": 5.58, "share_of_exact_exchange": 0.179, "orbitals_of_the_edges_r2scan": {"valence": {"O 2p": 0.748, "Pb 6s": 0.24}, "conduction": {"O 2s": 0.127, "O 2p": 0.255, "Sn 5s": 0.565, "Pb 6s": 0.045, "Pb 6p": 0.008}}, "gap_eV": {"r²SCAN": 2.251, "HSE06": 2.937, "dielectric-dependent hybrid": 3.081, "that hybrid with spin–orbit coupling": 3.064}, "structure_before_relaxing_A": {"symbols": ["O", "O", "O", "O", "O", "O", "O", "O", "O", "O", "O", "O", "Sn", "Sn", "Sn", "Sn", "Pb", "Pb", "Pb", "Pb"], "cell": [[5.683, 0.0, 0.0], [0.0, 5.683, 0.0], [0.0, 0.0, 8.209173]], "positions": [[1.278675, 1.562825, -0.205241], [4.120175, 1.278675, 0.205241], [1.562825, 4.404325, -0.205241], [4.404325, 4.120175, 0.205241], [0.284134, 0.0, 2.052293], [2.557366, 2.8415, 2.052293], [1.278675, 1.562825, 4.309827], [4.120175, 1.278675, 3.899346], [1.562825, 4.404325, 4.309827], [4.404325, 4.120175, 3.899346], [-0.284134, 0.0, 6.15688], [3.125634, 2.8415, 6.15688], [0.0, 0.0, 0.0], [2.8415, 2.8415, 0.0], [0.0, 0.0, 4.104587], [2.8415, 2.8415, 4.104587], [2.8415, 0.0, 2.052293], [0.0, 2.8415, 2.052293], [2.8415, 0.0, 6.15688], [0.0, 2.8415, 6.15688]]}, "structure_after_relaxing_A": {"symbols": ["O", "O", "O", "O", "O", "O", "O", "O", "O", "O", "O", "O", "Sn", "Sn", "Sn", "Sn", "Pb", "Pb", "Pb", "Pb"], "cell": [[5.683, 0.0, 0.0], [0.0, 5.683, 0.0], [0.0, 0.0, 8.261364]], "positions": [[1.190998, 1.647123, 8.047101], [4.032498, 1.194377, 0.214262], [1.650502, 4.488623, 8.047101], [4.492002, 4.035877, 0.214262], [0.318459, 0.04026, 2.065341], [2.523041, 2.88176, 2.065341], [1.190998, 1.647123, 4.344944], [4.032498, 1.194377, 3.916419], [1.650502, 4.488623, 4.344944], [4.492002, 4.035877, 3.916419], [5.364541, -0.04026, 6.196023], [3.159959, 2.80124, 6.196023], [-0.0, -0.0, -0.0], [2.8415, 2.8415, -0.0], [-0.0, -0.0, 4.130682], [2.8415, 2.8415, 4.130682], [2.832692, -0.100907, 2.065341], [0.008808, 2.740593, 2.065341], [2.850308, 0.100907, 6.196023], [-0.008808, 2.942407, 6.196023]]}}, {"material": "PbZrO₃", "is_an_ordered_model_of_an_alloy": false, "strains_along_the_cell_vectors_in_the_plane_percent": [-2.79, -2.79], "principal_strains_in_the_plane_percent": [-2.79, -2.79], "strain_along_the_growth_percent": 2.69, "mean_bonds_A": {"Zr–O": 2.093}, "mean_B_O_B_angles_degrees": {"in the plane": 153.1, "across the plane": 162.6}, "electronic_permittivity_r2scan": 5.96, "share_of_exact_exchange": 0.168, "orbitals_of_the_edges_r2scan": {"valence": {"O 2p": 0.752, "Pb 6s": 0.239}, "conduction": {"O 2s": 0.146, "O 2p": 0.084, "Zr 4s": 0.011, "Zr 5s": 0.01, "Zr 4d": 0.055, "Pb 6p": 0.692}}, "gap_eV": {"r²SCAN": 2.981, "HSE06": 3.535, "dielectric-dependent hybrid": 3.664, "that hybrid with spin–orbit coupling": 3.316}, "structure_before_relaxing_A": {"symbols": ["O", "O", "O", "O", "O", "O", "O", "O", "O", "O", "O", "O", "Zr", "Zr", "Zr", "Zr", "Pb", "Pb", "Pb", "Pb"], "cell": [[5.683, 0.0, 0.0], [0.0, 5.683, 0.0], [0.0, 0.0, 8.408463]], "positions": [[1.278675, 1.562825, -0.210224], [4.120175, 1.278675, 0.210224], [1.562825, 4.404325, -0.210224], [4.404325, 4.120175, 0.210224], [0.284133, 0.0, 2.102116], [2.557367, 2.8415, 2.102116], [1.278675, 1.562825, 4.414456], [4.120175, 1.278675, 3.994008], [1.562825, 4.404325, 4.414456], [4.404325, 4.120175, 3.994008], [-0.284133, 0.0, 6.306347], [3.125633, 2.8415, 6.306347], [0.0, 0.0, 0.0], [2.8415, 2.8415, 0.0], [0.0, 0.0, 4.204232], [2.8415, 2.8415, 4.204232], [2.8415, 0.0, 2.102116], [0.0, 2.8415, 2.102116], [2.8415, 0.0, 6.306347], [0.0, 2.8415, 6.306347]]}, "structure_after_relaxing_A": {"symbols": ["O", "O", "O", "O", "O", "O", "O", "O", "O", "O", "O", "O", "Zr", "Zr", "Zr", "Zr", "Pb", "Pb", "Pb", "Pb"], "cell": [[5.683, 0.0, 0.0], [0.0, 5.683, 0.0], [0.0, 0.0, 8.489654]], "positions": [[1.117204, 1.722636, 8.270007], [3.958704, 1.118864, 0.219647], [1.724296, 4.564136, 8.270007], [4.565796, 3.960364, 0.219647], [0.322311, 0.046266, 2.122413], [2.519189, 2.887766, 2.122413], [1.117204, 1.722636, 4.464473], [3.958704, 1.118864, 4.02518], [1.724296, 4.564136, 4.464473], [4.565796, 3.960364, 4.02518], [5.360689, -0.046266, 6.36724], [3.163811, 2.795234, 6.36724], [-0.0, 0.0, 0.0], [2.8415, 2.8415, 0.0], [0.0, 0.0, 4.244827], [2.8415, 2.8415, 4.244827], [2.81757, -0.102783, 2.122413], [0.02393, 2.738717, 2.122413], [2.86543, 0.102783, 6.36724], [-0.02393, 2.944283, 6.36724]]}}], "superlattice": {"thicknesses_A": {"PbSnO₃": 22.7, "PbZrO₃": 27.6}, "atoms_held": [1, 3, 6, 8, 11, 14, 17, 20, 23, 26, 29, 31, 34, 36, 39, 42, 45, 48, 51, 53, 56, 59, 63, 66, 70, 73, 76, 79, 82, 85, 89, 92, 95, 98, 102, 105, 108, 111, 115, 118], "structure_before_relaxing_A": {"symbols": ["O", "O", "O", "O", "O", "O", "O", "O", "O", "O", "O", "O", "O", "O", "O", "O", "O", "O", "O", "O", "O", "O", "O", "O", "O", "O", "O", "O", "O", "O", "O", "O", "O", "Sn", "Sn", "Sn", "Sn", "Sn", "Sn", "Sn", "Sn", "Sn", "Sn", "Sn", "Pb", "Pb", "Pb", "Pb", "Pb", "Pb", "Pb", "Pb", "Pb", "Pb", "Pb", "O", "O", "O", "O", "O", "O", "O", "O", "O", "O", "O", "O", "O", "O", "O", "O", "O", "O", "O", "O", "O", "O", "O", "O", "O", "O", "O", "O", "O", "O", "O", "O", "O", "O", "O", "O", "O", "O", "O", "Zr", "Zr", "Zr", "Zr", "Zr", "Zr", "Zr", "Zr", "Zr", "Zr", "Zr", "Zr", "Zr", "Pb", "Pb", "Pb", "Pb", "Pb", "Pb", "Pb", "Pb", "Pb", "Pb", "Pb", "Pb", "Pb"], "cell": [[5.683, 0.0, 0.0], [0.0, 5.683, 0.0], [0.0, 0.0, 50.310126]], "positions": [[1.190998, 1.647123, 50.095864], [1.190998, 1.647123, 8.047101], [1.190998, 1.647123, 16.308465], [4.032498, 1.194377, 8.475626], [4.032498, 1.194377, 16.73699], [1.650502, 4.488623, 50.095864], [1.650502, 4.488623, 8.047101], [1.650502, 4.488623, 16.308465], [4.492002, 4.035877, 8.475626], [4.492002, 4.035877, 16.73699], [0.318459, 0.04026, 2.065341], [0.318459, 0.04026, 10.326705], [0.318459, 0.04026, 18.588069], [2.523041, 2.88176, 2.065341], [2.523041, 2.88176, 10.326705], [2.523041, 2.88176, 18.588069], [1.190998, 1.647123, 4.344944], [1.190998, 1.647123, 12.606308], [1.190998, 1.647123, 20.867672], [4.032498, 1.194377, 3.916419], [4.032498, 1.194377, 12.177783], [4.032498, 1.194377, 20.439147], [1.650502, 4.488623, 4.344944], [1.650502, 4.488623, 12.606308], [1.650502, 4.488623, 20.867672], [4.492002, 4.035877, 3.916419], [4.492002, 4.035877, 12.177783], [4.492002, 4.035877, 20.439147], [5.364541, 5.64274, 6.196023], [5.364541, 5.64274, 14.457387], [3.159959, 2.80124, 6.196023], [3.159959, 2.80124, 14.457387], [3.159959, 2.80124, 22.718751], [-0.0, 0.0, 0.0], [-0.0, 0.0, 8.261364], [-0.0, 0.0, 16.522728], [2.8415, 2.8415, 8.261364], [2.8415, 2.8415, 16.522728], [-0.0, 0.0, 4.130682], [-0.0, 0.0, 12.392046], [-0.0, 0.0, 20.65341], [2.8415, 2.8415, 4.130682], [2.8415, 2.8415, 12.392046], [2.8415, 2.8415, 20.65341], [2.832692, 5.582093, 2.065341], [2.832692, 5.582093, 10.326705], [2.832692, 5.582093, 18.588069], [0.008808, 2.740593, 2.065341], [0.008808, 2.740593, 10.326705], [0.008808, 2.740593, 18.588069], [2.850308, 0.100907, 6.196023], [2.850308, 0.100907, 14.457387], [5.674192, 2.942407, 6.196023], [5.674192, 2.942407, 14.457387], [5.674192, 2.942407, 22.718751], [1.117204, 1.722636, 24.621518], [1.117204, 1.722636, 33.111172], [1.117204, 1.722636, 41.600826], [3.958704, 1.118864, 25.060812], [3.958704, 1.118864, 33.550466], [3.958704, 1.118864, 42.04012], [3.958704, 1.118864, 0.219647], [1.724296, 4.564136, 24.621518], [1.724296, 4.564136, 33.111172], [1.724296, 4.564136, 41.600826], [4.565796, 3.960364, 25.060812], [4.565796, 3.960364, 33.550466], [4.565796, 3.960364, 42.04012], [4.565796, 3.960364, 0.219647], [0.322311, 0.046266, 26.963578], [0.322311, 0.046266, 35.453232], [0.322311, 0.046266, 43.942886], [2.519189, 2.887766, 26.963578], [2.519189, 2.887766, 35.453232], [2.519189, 2.887766, 43.942886], [1.117204, 1.722636, 29.305638], [1.117204, 1.722636, 37.795292], [1.117204, 1.722636, 46.284946], [3.958704, 1.118864, 28.866345], [3.958704, 1.118864, 37.355999], [3.958704, 1.118864, 45.845653], [1.724296, 4.564136, 29.305638], [1.724296, 4.564136, 37.795292], [1.724296, 4.564136, 46.284946], [4.565796, 3.960364, 28.866345], [4.565796, 3.960364, 37.355999], [4.565796, 3.960364, 45.845653], [5.360689, 5.636734, 22.718751], [5.360689, 5.636734, 31.208405], [5.360689, 5.636734, 39.698059], [5.360689, 5.636734, 48.187713], [3.163811, 2.795234, 31.208405], [3.163811, 2.795234, 39.698059], [3.163811, 2.795234, 48.187713], [0.0, 0.0, 24.841165], [0.0, 0.0, 33.330819], [0.0, 0.0, 41.820473], [2.8415, 2.8415, 24.841165], [2.8415, 2.8415, 33.330819], [2.8415, 2.8415, 41.820473], [2.8415, 2.8415, 0.0], [0.0, 0.0, 29.085992], [0.0, 0.0, 37.575646], [0.0, 0.0, 46.0653], [2.8415, 2.8415, 29.085992], [2.8415, 2.8415, 37.575646], [2.8415, 2.8415, 46.0653], [2.81757, 5.580217, 26.963578], [2.81757, 5.580217, 35.453232], [2.81757, 5.580217, 43.942886], [0.02393, 2.738717, 26.963578], [0.02393, 2.738717, 35.453232], [0.02393, 2.738717, 43.942886], [2.86543, 0.102783, 22.718751], [2.86543, 0.102783, 31.208405], [2.86543, 0.102783, 39.698059], [2.86543, 0.102783, 48.187713], [5.65907, 2.944283, 31.208405], [5.65907, 2.944283, 39.698059], [5.65907, 2.944283, 48.187713]]}, "structure_after_relaxing_A": {"symbols": ["O", "O", "O", "O", "O", "O", "O", "O", "O", "O", "O", "O", "O", "O", "O", "O", "O", "O", "O", "O", "O", "O", "O", "O", "O", "O", "O", "O", "O", "O", "O", "O", "O", "Sn", "Sn", "Sn", "Sn", "Sn", "Sn", "Sn", "Sn", "Sn", "Sn", "Sn", "Pb", "Pb", "Pb", "Pb", "Pb", "Pb", "Pb", "Pb", "Pb", "Pb", "Pb", "O", "O", "O", "O", "O", "O", "O", "O", "O", "O", "O", "O", "O", "O", "O", "O", "O", "O", "O", "O", "O", "O", "O", "O", "O", "O", "O", "O", "O", "O", "O", "O", "O", "O", "O", "O", "O", "O", "O", "Zr", "Zr", "Zr", "Zr", "Zr", "Zr", "Zr", "Zr", "Zr", "Zr", "Zr", "Zr", "Zr", "Pb", "Pb", "Pb", "Pb", "Pb", "Pb", "Pb", "Pb", "Pb", "Pb", "Pb", "Pb", "Pb"], "cell": [[5.683, 0.0, 0.0], [0.0, 5.683, 0.0], [0.0, 0.0, 50.310126]], "positions": [[1.182544, 1.626435, 50.071639], [1.190998, 1.647123, 8.047101], [1.191373, 1.646175, 16.308863], [4.032498, 1.194377, 8.475626], [4.032207, 1.193446, 16.736787], [1.631693, 4.49172, 50.070637], [1.650502, 4.488623, 8.047101], [1.650195, 4.487705, 16.308878], [4.492002, 4.035877, 8.475626], [4.492259, 4.035047, 16.736729], [0.323865, 0.033834, 2.06488], [0.318459, 0.04026, 10.326705], [0.317679, 0.036668, 18.589357], [2.554827, 2.854223, 2.082212], [2.523041, 2.88176, 10.326705], [2.523644, 2.878446, 18.589327], [1.178036, 1.659351, 4.344075], [1.190998, 1.647123, 12.606308], [1.187869, 1.648182, 20.873896], [4.022217, 1.182736, 3.917488], [4.032498, 1.194377, 12.177783], [4.028606, 1.188886, 20.439197], [1.665198, 4.505228, 4.338097], [1.650502, 4.488623, 12.606308], [1.652613, 4.488989, 20.874542], [4.50836, 4.022154, 3.913997], [4.492002, 4.035877, 12.177783], [4.495136, 4.030795, 20.438513], [5.365359, 5.640108, 6.194085], [5.364541, 5.64274, 14.457387], [3.158512, 2.806403, 6.195466], [3.159959, 2.80124, 14.457387], [3.133453, 2.807962, 22.71798], [-0.001691, -0.002424, -0.034384], [0.0, 0.0, 8.261364], [0.000138, -0.000413, 16.523261], [2.8415, 2.8415, 8.261364], [2.841406, 2.841051, 16.52325], [0.003009, 0.001999, 4.125529], [0.0, 0.0, 12.392046], [-0.002289, -0.001994, 20.655785], [2.839889, 2.844591, 4.1336], [2.8415, 2.8415, 12.392046], [2.843832, 2.839363, 20.655748], [2.828864, 5.612686, 2.071484], [2.832692, 5.582093, 10.326705], [2.833156, 5.583568, 18.586912], [0.007642, 2.75798, 2.068273], [0.008808, 2.740593, 10.326705], [0.008619, 2.742395, 18.587105], [2.851607, 0.10015, 6.197751], [2.850308, 0.100907, 14.457387], [5.674197, 2.943641, 6.197632], [5.674192, 2.942407, 14.457387], [5.672808, 2.932837, 22.710877], [1.109562, 1.734262, 24.642001], [1.117204, 1.722636, 33.111172], [1.117627, 1.72174, 41.60437], [3.953747, 1.117298, 25.044298], [3.958704, 1.118864, 33.550466], [3.957042, 1.116734, 42.035036], [4.047283, 1.176055, 0.177266], [1.731114, 4.575364, 24.641734], [1.724296, 4.564136, 33.111172], [1.72354, 4.56373, 41.605777], [4.569787, 3.959429, 25.044977], [4.565796, 3.960364, 33.550466], [4.56768, 3.958434, 42.035819], [4.51027, 4.037139, 0.173485], [0.3089, 0.046115, 26.958473], [0.322311, 0.046266, 35.453232], [0.310262, 0.044356, 43.948117], [2.532352, 2.887041, 26.958548], [2.519189, 2.887766, 35.453232], [2.530026, 2.882074, 43.941621], [1.117023, 1.725581, 29.297538], [1.117204, 1.722636, 37.795292], [1.108711, 1.729406, 46.275633], [3.957215, 1.120168, 28.870833], [3.958704, 1.118864, 37.355999], [3.945706, 1.101669, 45.865346], [1.724225, 4.567031, 29.297439], [1.724296, 4.564136, 37.795292], [1.734215, 4.57127, 46.271736], [4.567039, 3.961778, 28.870771], [4.565796, 3.960364, 37.355999], [4.579009, 3.946078, 45.861297], [5.389636, 5.648697, 22.717845], [5.364948, 5.640299, 31.207304], [5.360689, 5.636734, 39.698059], [5.368272, 5.626053, 48.187464], [3.159448, 2.798833, 31.20727], [3.163811, 2.795234, 39.698059], [3.148407, 2.791406, 48.173923], [0.001193, 0.003385, 24.840207], [0.0, 0.0, 33.330819], [-0.001257, 0.000154, 41.821259], [2.840754, 2.844687, 24.839858], [2.8415, 2.8415, 33.330819], [2.842837, 2.841419, 41.819148], [2.841166, 2.841714, -0.025799], [-0.001638, 0.003016, 29.084905], [0.0, 0.0, 37.575646], [0.001458, -0.001596, 46.071805], [2.842915, 2.844485, 29.08475], [2.8415, 2.8415, 37.575646], [2.841632, 2.839512, 46.063386], [2.815509, 5.590468, 26.957266], [2.81757, 5.580217, 35.453232], [2.814784, 5.585046, 43.94512], [0.026619, 2.748832, 26.957195], [0.02393, 2.738717, 35.453232], [0.027564, 2.742882, 43.944355], [2.853646, 0.090496, 22.710881], [2.864828, 0.099435, 31.205921], [2.86543, 0.102783, 39.698059], [2.862595, 0.102022, 48.190331], [5.65949, 2.941024, 31.205983], [5.65907, 2.944283, 39.698059], [5.656636, 2.944649, 48.193626]]}}, "run_times": ["r²SCAN relaxation of a strained layer in the DFT code, 4 runs (20 atoms): 26 to 37 s each on 16 vCPUs (AMD EPYC).", "r²SCAN bands and permittivity of a strained layer in the DFT code, 2 runs (20 atoms): 85 to 138 s each on 16 vCPUs (AMD EPYC, Intel Xeon).", "r²SCAN, HSE06, dielectric-dependent hybrid and spin–orbit levels of a strained layer in the DFT code, 2 runs (20 atoms): 102 to 160 s each on 16 vCPUs (AMD EPYC).", "r²SCAN relaxation of the superlattice (120 atoms): 271 s on 16 vCPUs (Intel Xeon)."]}